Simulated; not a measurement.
{"material": "amorphous Hf₀.₅Mg₀.₅O₀.₉₁N₀.₃₉ on 4H-SiC", "family": "amorphous insulators on GaN and silicon carbide", "design": {"channel": "4H-SiC", "host": "Hf", "guest": "Mg", "share": 0.5, "nitrogen": 0.3}, "what": "one cell of amorphous Hf₀.₅Mg₀.₅O₀.₉₁N₀.₃₉", "formula": "Hf25Mg25N20O45", "method": "Quenched from the melt with the learned potential PET-MAD, which also gave the vibrations, and relaxed with its cell in r²SCAN (our DFT code). The gap with vibrations is from one snapshot, so its difference from the gap at rest is noisy. A gap is at Γ. It passes over one filled level for every 20 anions, and up to as many empty ones that are spread over fewer than ten atoms. The optical permittivity is from r²SCAN in VASP.", "check_against_measurements": {"summary": "Barriers for holes were compared with 18 photoemission values from three groups, mostly of simple oxides on GaN. A change of insulator within one group's values was 0.63 eV off, against 1.03 eV for predicting no change, but among the metal oxides alone it was hardly better than predicting no change. Barriers for electrons failed the same check (1.6 eV off, no better than no change), and oxynitrides, the interface's own dipole and the other properties are unchecked.", "properties": {"barrier for holes": {"bar": "missed, with an error in a change of 0.63 eV, where 0.5 was allowed and predicting no change gives 1.03", "least_change_taken_as_resolved": "0.65 eV"}}, "failed": {"barrier for electrons": "an error in a change of 1.63 eV, against a bar of 0.50 and 1.60 for predicting no change"}}, "known_limit": "Against 12 measured cases on GaN and SiC, ten of this method's conduction edges were within about 0.8 eV, as often high as low. MgO's was about 3 eV too low, and that of an oxide of Al and Ti 1.5 eV too high. So a change in the barrier for electrons between insulators was no better than predicting none.", "caveats": ["By our own rule, a cell is partly crystallised if its cations' strongest Bragg peak is over half a perfect crystal's. Glassy ones have 0.15 to 0.4 of it, and some lie between.", "The hybrid's gaps of these glasses can miss those of real films by about 2 eV either way. Silica's is 9.9 eV against a measured 8.9 (Afanas'ev and Stesmans, 2000), and MgO's barriers on GaN are 2.3 eV for holes and 0.1 for electrons, against a measured 1.2 and 2.8 (Supardan and colleagues, 2019)."], "quench_ps": 14.4, "partly_crystallised": false, "density_g_cm3": 7.053, "optical_permittivity_zz": 4.429, "gap_ev": {"r2scan": 3.175, "hse06": 3.954, "dielectric_dependent_pbe0": 4.49, "dielectric_dependent_pbe0_with_vibrations": 4.3}, "cations": {"Hf": {"anions_around": 5.92, "median_bond_angstrom": 2.135}, "Mg": {"anions_around": 4.56, "median_bond_angstrom": 2.053}}, "largest_force_left_ev_angstrom": 0.025, "structure_from_learned_potential": {"lattice_angstrom": [[11.262, 0.0, 0.0], [0.0, 11.262, 0.0], [0.0, 0.0, 11.262]], "sites_fractional": [["N", 0.5508, 0.1847, 0.1221], ["Mg", 0.0073, 0.2096, 0.395], ["Mg", 0.0458, 0.9914, 0.6042], ["O", 0.9256, 0.736, 0.9449], ["Mg", 0.408, 0.6892, 0.254], ["N", 0.4394, 0.6635, 0.9299], ["Mg", 0.3757, 0.9462, 0.255], ["Hf", 0.361, 0.5146, 0.9879], ["O", 0.3007, 0.1148, 0.311], ["N", 0.3696, 0.0218, 0.0848], ["N", 0.2072, 0.1484, 0.5647], ["O", 0.1354, 0.8686, 0.0011], ["O", 0.8358, 0.922, 0.7872], ["O", 0.8606, 0.6341, 0.7285], ["N", 0.7278, 0.6841, 0.059], ["Mg", 0.9554, 0.6431, 0.3272], ["Mg", 0.367, 0.2919, 0.8353], ["O", 0.1895, 0.5815, 0.9288], ["O", 0.47, 0.2089, 0.5084], ["Mg", 0.9106, 0.3305, 0.8937], ["Hf", 0.6399, 0.8735, 0.3239], ["Hf", 0.2796, 0.0268, 0.679], ["Mg", 0.8002, 0.3704, 0.4157], ["Mg", 0.55, 0.3656, 0.4994], ["Hf", 0.6185, 0.305, 0.996], ["O", 0.7575, 0.2236, 0.8983], ["Hf", 0.5275, 0.5819, 0.7743], ["Hf", 0.0807, 0.4703, 0.4833], ["Hf", 0.7137, 0.1504, 0.2641], ["Mg", 0.038, 0.6015, 0.0204], ["N", 0.1421, 0.5731, 0.3398], ["O", 0.524, 0.5245, 0.6008], ["O", 0.6693, 0.4766, 0.8414], ["O", 0.087, 0.4253, 0.1209], ["N", 0.4732, 0.9697, 0.6565], ["Hf", 0.8517, 0.8138, 0.1134], ["O", 0.5415, 0.2696, 0.8275], ["O", 0.8774, 0.3535, 0.7327], ["O", 0.0853, 0.3187, 0.8398], ["Mg", 0.558, 0.7146, 0.0517], ["N", 0.25, 0.8889, 0.5375], ["Hf", 0.3024, 0.2545, 0.444], ["N", 0.3953, 0.7061, 0.6901], ["O", 0.1432, 0.12, 0.071], ["Hf", 0.241, 0.0053, 0.9501], ["N", 0.5185, 0.8351, 0.1831], ["N", 0.7961, 0.7774, 0.296], ["O", 0.5097, 0.4338, 0.0516], ["Mg", 0.0029, 0.7051, 0.6262], ["Hf", 0.0047, 0.8796, 0.8586], ["Hf", 0.363, 0.1935, 0.1439], ["Hf", 0.0391, 0.2692, 0.6607], ["N", 0.7191, 0.9942, 0.1626], ["O", 0.7101, 0.3895, 0.5719], ["O", 0.3761, 0.4179, 0.4729], ["Mg", 0.5492, 0.6176, 0.4547], ["O", 0.7307, 0.3687, 0.1146], ["Hf", 0.9008, 0.3786, 0.153], ["Mg", 0.1144, 0.8226, 0.1766], ["O", 0.3257, 0.5682, 0.1563], ["O", 0.4774, 0.9542, 0.404], ["Mg", 0.7692, 0.0399, 0.8944], ["Mg", 0.1271, 0.2852, 0.0046], ["N", 0.3609, 0.4717, 0.7919], ["O", 0.1507, 0.324, 0.3611], ["Hf", 0.2159, 0.4521, 0.2404], ["Hf", 0.7922, 0.6115, 0.9017], ["O", 0.9431, 0.5845, 0.5077], ["O", 0.0284, 0.0408, 0.4242], ["O", 0.2632, 0.8167, 0.2685], ["O", 0.5959, 0.9802, 0.9041], ["O", 0.1732, 0.6307, 0.573], ["Mg", 0.7249, 0.6084, 0.2275], ["O", 0.3814, 0.6775, 0.4348], ["Hf", 0.428, 0.8298, 0.5476], ["O", 0.9911, 0.6988, 0.1578], ["Mg", 0.7769, 0.7838, 0.685], ["O", 0.1019, 0.7519, 0.77], ["O", 0.6435, 0.3063, 0.3485], ["Mg", 0.512, 0.8463, 0.8073], ["O", 0.6022, 0.778, 0.4842], ["O", 0.6443, 0.7233, 0.7894], ["O", 0.9019, 0.4878, 0.9798], ["Mg", 0.5246, 0.0952, 0.7864], ["N", 0.9575, 0.3372, 0.5084], ["Mg", 0.8513, 0.4902, 0.6254], ["O", 0.0429, 0.7915, 0.3811], ["N", 0.1776, 0.4065, 0.6239], ["Hf", 0.202, 0.7337, 0.4253], ["N", 0.1322, 0.9976, 0.785], ["Hf", 0.3268, 0.5275, 0.6056], ["O", 0.9551, 0.2489, 0.0331], ["O", 0.369, 0.3362, 0.26], ["O", 0.5661, 0.5691, 0.2896], ["O", 0.9494, 0.1222, 0.6592], ["O", 0.9804, 0.9357, 0.2102], ["Hf", 0.7052, 0.2908, 0.7269], ["Hf", 0.5546, 0.9933, 0.0768], ["Mg", 0.1692, 0.4618, 0.7977], ["Hf", 0.9065, 0.9063, 0.3958], ["O", 0.3031, 0.309, 0.0098], ["Hf", 0.2741, 0.7257, 0.8263], ["N", 0.6741, 0.1259, 0.6676], ["N", 0.8884, 0.2125, 0.2528], ["Mg", 0.5384, 0.404, 0.2323], ["O", 0.3435, 0.8838, 0.8586], ["O", 0.9045, 0.9813, 0.9957], ["Mg", 0.1985, 0.0183, 0.4195], ["Mg", 0.8174, 0.0215, 0.6379], ["Hf", 0.9709, 0.09, 0.1208], ["O", 0.3463, 0.1216, 0.8243], ["N", 0.7181, 0.0298, 0.4086], ["Hf", 0.5705, 0.0679, 0.5264], ["N", 0.9034, 0.8653, 0.5704], ["O", 0.854, 0.4949, 0.285]]}, "structure_after_r2scan": {"lattice_angstrom": [[11.252, 0.019, 0.026], [0.019, 11.171, 0.105], [0.026, 0.105, 11.37]], "sites_fractional": [["N", 0.5495, 0.1886, 0.1256], ["Mg", 0.0098, 0.2135, 0.3976], ["Mg", 0.0463, 0.9952, 0.6006], ["O", 0.931, 0.7278, 0.9439], ["Mg", 0.4084, 0.6896, 0.2552], ["N", 0.44, 0.6639, 0.9319], ["Mg", 0.3791, 0.9475, 0.2535], ["Hf", 0.3588, 0.5164, 0.9904], ["O", 0.3032, 0.1137, 0.3092], ["N", 0.3734, 0.0258, 0.0804], ["N", 0.2031, 0.1508, 0.5598], ["O", 0.1526, 0.8513, 0.985], ["O", 0.8306, 0.9177, 0.7954], ["O", 0.8584, 0.6339, 0.7282], ["N", 0.7305, 0.6873, 0.0569], ["Mg", 0.955, 0.6463, 0.3267], ["Mg", 0.368, 0.2909, 0.84], ["O", 0.1886, 0.5811, 0.9336], ["O", 0.468, 0.2043, 0.5048], ["Mg", 0.9097, 0.3276, 0.8955], ["Hf", 0.6375, 0.8625, 0.3363], ["Hf", 0.28, 0.0294, 0.6746], ["Mg", 0.8006, 0.37, 0.4171], ["Mg", 0.5485, 0.3625, 0.5028], ["Hf", 0.6214, 0.3127, 0.9913], ["O", 0.7591, 0.2207, 0.8957], ["Hf", 0.5232, 0.5803, 0.7771], ["Hf", 0.0798, 0.4727, 0.4843], ["Hf", 0.7124, 0.1645, 0.2516], ["Mg", 0.037, 0.596, 0.0223], ["N", 0.1408, 0.5759, 0.3385], ["O", 0.5198, 0.5233, 0.6058], ["O", 0.6651, 0.4721, 0.8542], ["O", 0.0864, 0.4261, 0.1218], ["N", 0.4755, 0.9672, 0.6552], ["Hf", 0.8616, 0.8102, 0.1077], ["O", 0.5426, 0.2656, 0.8279], ["O", 0.877, 0.3556, 0.7347], ["O", 0.0842, 0.3165, 0.8444], ["Mg", 0.5592, 0.721, 0.0509], ["N", 0.2495, 0.8892, 0.5343], ["Hf", 0.3035, 0.2545, 0.4395], ["N", 0.386, 0.7037, 0.6949], ["O", 0.1324, 0.1054, 0.0596], ["Hf", 0.2448, 0.0078, 0.9474], ["N", 0.5287, 0.8441, 0.1851], ["N", 0.7976, 0.7801, 0.2912], ["O", 0.5088, 0.4339, 0.0551], ["Mg", 0.0012, 0.7077, 0.618], ["Hf", 0.0061, 0.8741, 0.8512], ["Hf", 0.3667, 0.1957, 0.145], ["Hf", 0.0384, 0.2716, 0.6651], ["N", 0.7472, 0.0315, 0.1212], ["O", 0.7088, 0.3917, 0.5729], ["O", 0.3723, 0.4174, 0.479], ["Mg", 0.5459, 0.6125, 0.457], ["O", 0.7313, 0.3535, 0.1198], ["Hf", 0.9017, 0.378, 0.1556], ["Mg", 0.1235, 0.8256, 0.161], ["O", 0.3257, 0.5719, 0.1572], ["O", 0.4758, 0.9469, 0.4068], ["Mg", 0.7723, 0.0316, 0.9173], ["Mg", 0.1247, 0.2779, 0.0075], ["N", 0.3595, 0.469, 0.7969], ["O", 0.1499, 0.3279, 0.3629], ["Hf", 0.2133, 0.4553, 0.2398], ["Hf", 0.7923, 0.6118, 0.901], ["O", 0.939, 0.5854, 0.5056], ["O", 0.0268, 0.0425, 0.4243], ["O", 0.2632, 0.819, 0.2642], ["O", 0.5938, 0.9788, 0.9055], ["O", 0.1718, 0.6308, 0.5657], ["Mg", 0.7251, 0.613, 0.2276], ["O", 0.3825, 0.6801, 0.4339], ["Hf", 0.423, 0.8262, 0.5525], ["O", 0.9986, 0.6995, 0.1568], ["Mg", 0.7729, 0.7834, 0.684], ["O", 0.0998, 0.743, 0.7639], ["O", 0.6412, 0.3116, 0.3501], ["Mg", 0.5127, 0.8455, 0.8074], ["O", 0.6052, 0.7704, 0.4917], ["O", 0.6422, 0.7203, 0.7899], ["O", 0.8977, 0.4847, 0.9815], ["Mg", 0.5259, 0.0925, 0.7826], ["N", 0.9573, 0.3378, 0.512], ["Mg", 0.8496, 0.4915, 0.6249], ["O", 0.037, 0.7899, 0.3954], ["N", 0.1706, 0.4123, 0.6318], ["Hf", 0.2009, 0.7363, 0.4211], ["N", 0.136, 0.9897, 0.7783], ["Hf", 0.3228, 0.5277, 0.6122], ["O", 0.9533, 0.2483, 0.0375], ["O", 0.3676, 0.3392, 0.2622], ["O", 0.5648, 0.5758, 0.2894], ["O", 0.9515, 0.1215, 0.6672], ["O", 0.9878, 0.9341, 0.2135], ["Hf", 0.7065, 0.2877, 0.7266], ["Hf", 0.5619, 0.0008, 0.076], ["Mg", 0.1671, 0.4624, 0.8046], ["Hf", 0.9042, 0.9107, 0.3959], ["O", 0.3012, 0.306, 0.0115], ["Hf", 0.2671, 0.735, 0.8357], ["N", 0.6725, 0.1278, 0.658], ["N", 0.8898, 0.2174, 0.2597], ["Mg", 0.5357, 0.4076, 0.233], ["O", 0.3518, 0.8872, 0.8598], ["O", 0.9245, 0.964, 0.9927], ["Mg", 0.1976, 0.019, 0.4159], ["Mg", 0.8186, 0.0228, 0.6545], ["Hf", 0.9536, 0.0858, 0.1219], ["O", 0.3443, 0.1223, 0.8183], ["N", 0.7099, 0.0272, 0.387], ["Hf", 0.5712, 0.0653, 0.5209], ["N", 0.8969, 0.8727, 0.572], ["O", 0.8524, 0.4968, 0.2832]]}, "run_times": ["r²SCAN and HSE06 on the channel's crystal in our DFT code (8 atoms): 8 s on 16 vCPUs (Intel Xeon).", "melt, quench and vibrations of the glass with PET-MAD, 6 runs (115 atoms): 2,309 to 3,335 s each on 4 vCPUs (AMD EPYC).", "r²SCAN relaxation of the glass in our DFT code, 6 runs (115 atoms): 183 to 632 s each on 16 vCPUs (AMD EPYC, Intel Xeon).", "levels of the glass in our DFT code, once with HSE06 and twice with dielectric-dependent PBE0, 6 runs (115 atoms): 439 to 1,338 s each on 16 vCPUs (AMD EPYC, Intel Xeon).", "melt and quench of the insulator on the channel with PET-MAD, 10 runs (289 atoms): 1,549 to 2,110 s each on 16 vCPUs (AMD EPYC).", "r²SCAN relaxation of the stack in our DFT code, 10 runs (385 atoms): 324 to 652 s each on 16 vCPUs (Intel Xeon)."]}